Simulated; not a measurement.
{"formula": "CsPbCl3", "space_group": "Pm-3m", "property": "relaxed structure and ground state", "method": {"name": "B3LYP", "program": "dft", "in_general": "The crystal is relaxed with density functional theory in a plane-wave PAW code, using B3LYP, a hybrid functional that was fitted to molecules, with a fifth of exact exchange, with spin. DFT starts from a learned potential's guess (PET-MAD or PET-OMat) where that lies near the starting structure, and from the starting structure too where the guess goes far. A few collinear magnetic orders are tried wherever a moment survives, and the relaxation keeps the starting symmetry unless such an order lowers it. All this is at 0 K, for perfectly ordered crystals, without zero-point energy, spin–orbit coupling, a Hubbard U or long-range dispersion forces. Here r²SCAN relaxes each crystal first and searches its magnetic orders. B3LYP then relaxes it again on a coarser k-mesh, and its energy is corrected to the usual mesh by the change that r²SCAN shows between the two. In HSE06, where we tested it, that leaves an error of about 2 meV per atom in an insulator, and up to 20 in a metal. Where both functionals give a crystal no moments and a gap of over 0.15 eV, and r²SCAN shows that the coarser mesh displaces its structure, that is corrected in the same way.", "caveats": ["Spin–orbit coupling, which is left out, may narrow this gap. In our tests on 186 insulators with lead, pooled over methods from PBE and r²SCAN to hybrids and G₀W₀, it took 0.3 eV off the gap in the median, and up to 1.4."]}, "values": {"volume_Å3_per_atom": 38.87, "density_g_per_cm3": 3.81, "formation_energy_eV_per_atom": -1.701, "band_gap_eV": 3.47, "least_direct_gap_eV": 3.47, "magnetic_order": "none"}, "structure": {"cell": {"a": 5.793}, "sites": [["Cs", "1a", 0, 0, 0], ["Pb", "1b", 0.5, 0.5, 0.5], ["Cl", "3c", 0, 0.5, 0.5]], "relaxed_in": "B3LYP", "starting_structure": "a calculated one from the Materials Project", "before_relaxation": {"space_group": "Pm-3m", "cell": {"a": 5.68}, "sites": [["Cs", "1a", 0, 0, 0], ["Pb", "1b", 0.5, 0.5, 0.5], ["Cl", "3c", 0, 0.5, 0.5]]}}, "notes_on_the_results": {"notes": ["Relaxed CsPbCl₃: space group Pm-3m, 5 atoms in the primitive cell, 38.87 Å³ per atom, 3.81 g/cm³", "Neighbours: Cs has 12 Cl at 4.10 Å [CsCl₁₂ cuboctahedron]. Pb has 6 Cl at 2.90 Å [PbCl₆ octahedron]. Cl has 2 Pb at 2.90 Å (180° apart) and 4 Cs at 4.10 Å.", "Formation energy: −1.701 eV per atom, from bcc Cs (space group Im-3m), fcc Pb (space group Fm-3m) and Cl₂ molecules.", "Magnetism: no moments.", "r²SCAN had relaxed the crystal to 36.52 Å³ per atom.", "Band gap (B3LYP): 3.47 eV, direct, at R. Spin–orbit coupling, which is left out, may narrow this gap. In our tests on 186 insulators with lead, pooled over methods from PBE and r²SCAN to hybrids and G₀W₀, it took 0.3 eV off the gap in the median, and up to 1.4. On this structure r²SCAN's gap is 2.70 eV, and direct."]}, "run_times": {"this_calculation": ["r²SCAN single point, 3 runs (5 atoms): from 2 s (32 k-points) to 5 s (54 k-points, spin-polarised) on 4 vCPUs, summing to 11 s.", "r²SCAN relaxation, 2 runs (5 atoms, 4 steps): 6 s (54 k-points) and 9 s (256 k-points) on 4 vCPUs (AMD EPYC).", "B3LYP relaxation (5 atoms, 32 k-points, 5 steps): 32 s on 16 vCPUs (AMD EPYC).", "r²SCAN single point with band energies, 2 runs (5 atoms, 54 k-points): 2 s (bands at 19 k-points) and 2 s (bands at 2 k-points) on 4 vCPUs (AMD EPYC).", "B3LYP single point (5 atoms, 54 k-points): 9 s on 16 vCPUs (AMD EPYC).", "Together these used 13 vCPU-minutes."]}}